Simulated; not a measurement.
{"film": "amorphous In–Ga oxide (In:Ga = 1:5)", "defect": "one or two trapped holes", "series": "Trapped holes in amorphous In–Ga oxide (In:Ga = 1:5), from site to site", "method": "Plane-wave PAW DFT in our DFT code, at the one k-point (¼, ¼, ¼) and at the film's own fixed lattice. r²SCAN found the structures, with the middle of a smooth cutoff at 330 eV in the searches and then at 540 eV. HSE06, DD-PBE0 and HISS are single points at those structures, at 510 eV. DD-PBE0 has 1/ε∞ = 0.298 of exact exchange, by the film's calculated ε∞, and HISS is a double range-separated hybrid. An even number of electrons was relaxed without spin, and then tested for a lower magnetic state in r²SCAN, but not in the hybrids. \"HSE06, relaxed\" is no single point, but has each structure converged again in HSE06. At each charge DFT relaxed starting structures about the site. Where a first round of those gave a form of the wanted sort, with an even number of electrons, a learned potential proposed more. The lowest form of that sort was taken, which needn't be the lowest in the cell. Where hops were searched, it then settled, step by step, into any lower minimum that it reaches with its charge kept, either over less than 0.2 eV or, if that minimum is no hop away, by a way no higher than its lowest hop. The film wasn't annealed about it. No atom comes or goes, and charge 0 is the perfect film. At +2 two O are bonded, as a peroxide. The first starts lay within about 3.5 Å of the chosen O, and were followed wherever they relaxed to. At +1 one hole is trapped, within 4.2 Å of the chosen O, and may lie on other atoms. A single hole counts as trapped if two atoms have at least 0.45 of its spin in r²SCAN, by Hirshfeld's moments. r²SCAN tends to spread a hole, and to distort the film too little about it. It may find none where a hybrid would, and the hybrids' single points may bind one too weakly. That, or a missed form, would make the correlation energy U too low. So a hole was also relaxed in HSE06 directly, with the metals pushed back from one O near the defect, and the spin set there. It began from r²SCAN's lowest minimum, or from the form with no hole, and r²SCAN's starts may include its result. In \"HSE06, relaxed\", levels and comparisons between sites take the lower of the two forms, unless that hole went over 4.2 Å away. Where it's over 0.1 eV the lower, those comparisons leave out the other methods' values that involve this charge, as a film's means always do. They leave out those values in every method where HSE06's hole didn't stay at the defect, and r²SCAN's lies over 0.2 eV above one that spread or went elsewhere. A formation energy has the Fermi level at the same method's conduction edge and has Kumagai and Oba's correction for a charge's images. A level (q/q′) is the Fermi level at which those charges' lowest forms tie. Unless they say otherwise, levels are counted from the same method's conduction edge in the perfect cell, with its atoms at rest, so a positive one is in the band. The valence edge is that cell's highest filled level, and a level under it means that the holes would rather be in the band. Two charges' forms may lie at different places, and what is calculated from both then includes the energy of that move. The edges are from a 2×2×2 mesh through Γ. Electrons that spread over more than a quarter of the atoms are the band's, and give no value. Atoms' charges and spins, lengths and harmonic wavenumbers are r²SCAN's, the last with all but the defect's own atoms held. A free energy adds the ideal gases, those atoms' modes and an O₂'s spin states, less the chosen O's three modes for each O of the film that those atoms include or replace, and no other change in the film's vibrations or edges. To see whether the glass itself had relaxed, each of r²SCAN's forms was undone and relaxed, which can miss a gain. A form one hop away wasn't, and may include one. It's the end of a hop that was recorded, and others may end lower. In, Ga and Zn count as bonded to O, F or N within 2.65, 2.35 and 2.5 Å, and to Cl within 0.35 more. Two anions are bonded within 2.1 Å, or 2.3 with Cl. A metal's count of O leaves out an added O₂. Its bond to O is broken or made if it passes that length by 0.15 Å on both sides. Coordinates are in Å from the middle of the defect's anions, or from the O that has most of a lone hole, as are a form's distances to the chosen site and to other forms. The film's change leaves out any atom that is added or taken out, with its bonds.", "film's_making": "The film is modelled by 8 cubic, periodic and stoichiometric cells of 180 atoms, with no surface and no hydrogen of their own. A learned potential cooled each from a melt, at 10 K/ps from 1,900 to 700 K, at no pressure. r²SCAN relaxed the cells to zero pressure, though a cube keeps a shear stress of about 1 GPa, and aged them: it put a vacancy (neutral, and +2) or a proton at each O, or a hydride beside each metal atom, relaxed, undid that and relaxed again, and kept any form that was over 0.04 eV lower with no O–O or metal–metal bond. A wider search can still find lower ones. A sputtered or ALD film isn't made so, and its structure may differ.", "known_errors": "At 30 sites of ten such defects in three compositions, r²SCAN's search was repeated with up to twice the starts and other random shakes. Of their 55 forms, 51 kept their energy within 0.05 eV. The other four differed by 0.3 to 0.5 eV (20 to 35% of r²SCAN's mean gap), two each way, so a search can miss a lower form. In cells four times as large, relaxed again in r²SCAN at the lower cutoff and with no new search, 55 formation energies moved by 0.13 eV, and 39 levels by 0.12 (root mean squares; both about 9% of that gap). Those of charged added O, of two holes and of two trapped electrons moved by up to 0.5. One lone hole spread further there. At the same structures, 16 r²SCAN levels differed in VASP by 0.04 eV, and 47 formation energies by 0.08 (root mean squares; 3 and 6% of that gap). From each method's conduction edge, 27 two-electron levels of added O, and of N, F or Cl in an O's place, lay on average 0.60 eV higher in r²SCAN than in the RPA with G₀W₀'s edge, and 0.42 higher in HSE06 (20 and 14% of G₀W₀'s gap). DD-PBE0's and HISS's differed from the RPA's by 2 and 4% of it (root mean squares).", "lab_check": "No energy or level of this defect in an amorphous film was compared with a measurement, so those and their trends with composition are unchecked. We found no sound measured energy of a peroxide of In, Ga or Zn. In crystals, the enthalpies of making Li₂O₂, SrO₂ and BaO₂ from their metals' oxides and O₂ were compared with measured ones, at 298 K and with r²SCAN's harmonic modes. HSE06's were too high by 0.29 eV for each added O (a root mean square; 49% of their size), which misses our bar of 0.2 eV, DD-PBE0's by 49%, HISS's by 41% and r²SCAN's by 27%. HSE06's changes between metals were off by 17% of the measured changes, within our bar of 50%. In crystalline β-Ga₂O₃ a spin resonance is put down to a hole that traps itself on one O, though that is disputed. r²SCAN's search found none there, which is a miss. HSE06's direct relaxation was added after that, and so doesn't count, but traps one, with its level 0.14 eV (3% of the gap) over the valence edge. HSE06's gap of amorphous InGaZnO₄ is 21% under measured ones, and DD-PBE0's and HISS's are 8 to 9% over.", "cell": {"atoms": "In12 Ga60 O108", "side_Å": 12.94, "film's_density_g/cm³": 5.5}, "site": "cell 7, site 145, an O that was chosen for having the largest share of its cell's highest filled level in r²SCAN", "that_O_in_the_perfect_film": {"its_metals_(and_how_many_O_each_has)": "Ga at 1.84 Å (5 O), Ga at 1.89 Å (5 O), Ga at 1.95 Å (5 O)", "Bader_charge_e": -1.31, "electron's_potential_energy_over_the_mean_at_O_eV": 0.5, "atoms_within_3.5_Å_of_it_xyz": "O 0.00 0.00 0.00; Ga -0.88 1.60 0.27; Ga 1.44 -0.11 -1.23; Ga -1.37 -1.31 -0.44; O 2.04 -1.62 -0.20; O -0.94 -1.10 -2.30; O -2.05 -1.18 1.35; O -2.09 1.27 -1.27; O 0.62 1.23 -2.41; O 0.38 2.19 1.69; O 0.22 -0.24 3.08; O -0.46 -3.01 -0.62; O -2.30 1.50 1.49; Ga 1.44 1.05 2.66; Ga -1.21 0.64 -2.93; Ga -1.61 0.31 2.81; O 3.08 0.70 -0.80; O -0.71 3.36 -0.44"}, "cell's_gap_eV": {"r²SCAN": 2.04, "HSE06": 3.14, "DD-PBE0": 4.32, "HISS": 4.13, "HSE06, relaxed": 3.17}, "calculated_static_permittivity_in_the_correction": 11.8, "charges": [{"charge": "+2", "starting_structures": "52", "it_is": "a peroxide ion", "bonds": ["O–O at 1.476 Å"], "its_anions": [{"atom": "O", "its_metals_(and_how_many_O_each_has)": "Ga at 1.89 Å (4 O), Ga at 1.99 Å (5 O)", "Bader_charge_e": -0.7}, {"atom": "O", "its_metals_(and_how_many_O_each_has)": "Ga at 2.07 Å (5 O), Ga at 2.19 Å (5 O), In at 2.29 Å (6 O)", "Bader_charge_e": -0.71}], "from_the_chosen_site_Å": 2.6, "film's_change": {"furthest_move": "In by 1.05 Å", "move_over_0.5_Å": "1 In, 2 O and 1 Ga", "bonds_broken": "1 In–O and 3 Ga–O", "bonds_made": "1 In–O"}, "atoms_within_3.5_Å_xyz": "O 0.06 0.71 0.18; O -0.06 -0.71 -0.18; Ga 0.87 0.64 1.90; Ga 1.25 1.60 -1.15; Ga 0.72 -1.07 -2.06; O -0.10 -0.82 2.44; O 2.18 0.05 -1.45; Ga 0.08 -2.29 1.33; In -2.23 -1.36 -0.52; O 0.03 1.14 -2.60; O -1.14 -1.45 -2.36; O -2.93 0.55 -0.98; O 2.56 -0.04 1.83; O 2.42 2.24 0.33; O -1.18 -3.18 0.35", "its_own_atoms'_wavenumbers_cm⁻¹": [875, 603, 457, 398, 364, 229], "formation_energy_eV": {"r²SCAN": 3.62, "HSE06": 4.0, "DD-PBE0": 5.02, "HISS": 4.82, "HSE06, relaxed": 4.05}, "of_which_the_images'_correction_in_r²SCAN_eV": 0.44}, {"charge": "+1", "starting_structures": "11", "atoms_with_at_least_0.1_of_the_hole's_spin": [{"atom": "O", "its_metals_(and_how_many_O_each_has)": "Ga at 1.93 Å (5 O), Ga at 1.98 Å (5 O), In at 2.29 Å (5 O)", "Bader_charge_e": -0.96, "spin": 0.56}, {"atom": "O", "its_metals_(and_how_many_O_each_has)": "Ga at 1.88 Å (5 O), Ga at 1.98 Å (5 O), In at 2.24 Å (6 O)", "Bader_charge_e": -1.15, "spin": 0.3, "from_the_first_Å": 2.34}], "from_the_chosen_site_Å": 2.9, "film's_change": {"furthest_move": "O by 0.40 Å"}, "atoms_within_3.5_Å_xyz": "O 0.00 0.00 0.00; Ga 0.08 1.84 -0.59; Ga 0.01 -0.28 1.97; In 0.30 -2.24 -0.34; O -1.85 -0.52 1.34; O 0.96 -1.87 1.60; O 1.04 1.09 -2.17; O -1.63 -2.06 -0.99; O 1.28 1.08 2.25; O -0.79 2.56 1.02; O 1.94 2.27 -0.06; Ga 2.82 0.99 1.15; O -1.23 2.58 -1.69; O 3.31 0.03 -0.47; Ga -2.78 -1.93 0.51", "formation_energy_eV": {"r²SCAN": 1.97, "HSE06": 2.42, "DD-PBE0": 2.95, "HISS": 2.98, "HSE06, relaxed": 2.42}, "of_which_the_images'_correction_in_r²SCAN_eV": 0.12, "the_hole_as_it_relaxed_in_HSE06_directly,_with_that_method's_lengths_and_spins": {"atoms_with_at_least_0.1_of_the_hole's_spin": [{"atom": "O", "its_metals_(and_how_many_O_each_has)": "Ga at 1.96 Å (5 O), Ga at 2.04 Å (5 O), In at 2.39 Å (5 O)", "spin": 0.76}, {"atom": "O", "its_metals_(and_how_many_O_each_has)": "Ga at 1.87 Å (5 O), Ga at 1.94 Å (5 O), In at 2.21 Å (6 O)", "spin": 0.15, "from_the_first_Å": 2.39}], "from_the_chosen_site_Å": 2.94, "from_the_other_charges'_forms_Å": {"+2": 4.0}, "film's_change": {"furthest_move": "O by 0.41 Å"}, "formation_energy_eV": {"HSE06, relaxed": 2.42}}}], "between_the_charges'_forms_in_r²SCAN_Å": {"+2 and +1": 3.9}, "levels_from_the_conduction_edge_eV": {"(+2/0)": {"r²SCAN": -1.81, "HSE06": -2.0, "DD-PBE0": -2.51, "HISS": -2.41, "HSE06, relaxed": -2.03}, "(+2/+1)": {"r²SCAN": -1.64, "HSE06": -1.58, "DD-PBE0": -2.07, "HISS": -1.85, "HSE06, relaxed": -1.63}, "(+1/0)": {"r²SCAN": -1.97, "HSE06": -2.42, "DD-PBE0": -2.95, "HISS": -2.98, "HSE06, relaxed": -2.42}}, "those_levels_over_the_valence_edge_eV": {"(+2/0)": {"r²SCAN": 0.23, "HSE06": 1.14, "DD-PBE0": 1.81, "HISS": 1.72, "HSE06, relaxed": 1.14}, "(+2/+1)": {"r²SCAN": 0.4, "HSE06": 1.55, "DD-PBE0": 2.25, "HISS": 2.28, "HSE06, relaxed": 1.53}, "(+1/0)": {"r²SCAN": 0.07, "HSE06": 0.72, "DD-PBE0": 1.37, "HISS": 1.15, "HSE06, relaxed": 0.75}}, "correlation_energy_U,_the_second_electron's_level_less_the_first's_eV": {"r²SCAN": -0.33, "HSE06": -0.83, "DD-PBE0": -0.89, "HISS": -1.13, "HSE06, relaxed": -0.79}, "note_on_the_runs": "A run of rough relaxations has up to four, with the time of all and the steps of the longest.", "run_times": ["rough r²SCAN relaxations of a search, in our DFT code, 33 runs (180 atoms): 110 to 4,401 s each on 4 vCPUs (AMD EPYC, Intel Xeon).", "relaxations with a learned potential, and not DFT (180 atoms): 9 s on one shared H100.", "r²SCAN relaxation and single point, in our DFT code, 2 runs (180 atoms): 289 to 581 s each on 8 vCPUs (AMD EPYC).", "single points in HSE06, DD-PBE0, HISS, with the search for lower states, in our DFT code, 2 runs (180 atoms): 42 to 123 s each on one H100.", "HSE06 relaxation and single point, in our DFT code, 3 runs (180 atoms): 25 to 78 s each on one H100.", "r²SCAN force constants by finite differences, in our DFT code, 2 runs (180 atoms): 302 to 1,115 s each on 8 vCPUs (AMD EPYC, Intel Xeon).", "r²SCAN relaxation and single point, in our DFT code (180 atoms): 15 s on one H200.", "rough r²SCAN relaxations of a search, in our DFT code (180 atoms): 9 s on one H200.", "single points in HSE06, DD-PBE0, HISS, with the search for lower states, in our DFT code (180 atoms): 36 s on one H200.", "HSE06 relaxation and single point, in our DFT code (180 atoms): 20 s on one H200.", "single points in r²SCAN, HSE06, DD-PBE0, HISS, with the search for lower states, in our DFT code (180 atoms): 120 s on one H200.", "single points in HSE06, with the search for lower states, in our DFT code (180 atoms): 35 s on one H200."]}